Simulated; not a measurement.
{"formula": "Tl2TeI6", "space_group": "P2_1/c", "property": "relaxed structure and ground state", "method": {"name": "HSEsol", "program": "dft", "in_general": "The crystal is relaxed with density functional theory in a plane-wave PAW code, using HSEsol, a hybrid of PBEsol with a quarter of exact exchange at short range, with spin. DFT starts from a learned potential's guess (PET-MAD or PET-OMat) where that lies near the starting structure, and from the starting structure too where the guess goes far. A few collinear magnetic orders are tried wherever a moment survives, and the relaxation keeps the starting symmetry unless such an order lowers it. All this is at 0 K, for perfectly ordered crystals, without zero-point energy, spin–orbit coupling, a Hubbard U or long-range dispersion forces. Here r²SCAN relaxes each crystal first and searches its magnetic orders. HSEsol then relaxes it again on a coarser k-mesh, and its energy is corrected to the usual mesh by the change that r²SCAN shows between the two. In HSE06, where we tested it, that leaves an error of about 2 meV per atom in an insulator, and up to 20 in a metal. Where both functionals give a crystal no moments and a gap of over 0.15 eV, and r²SCAN shows that the coarser mesh displaces its structure, that is corrected in the same way.", "caveats": ["Spin–orbit coupling, which is left out, may narrow this gap. In our tests on 202 insulators with thallium, pooled over methods from PBE and r²SCAN to hybrids and G₀W₀, it took 0.15 eV off the gap in the median, and up to 1.0.", "HSEsol keeps HSE06's screening length, which HSE06's authors chose partly by its agreement with 13 solids' measured band gaps, and this crystal may have been among them."]}, "values": {"volume_Å3_per_atom": 39.74, "density_g_per_cm3": 6.02, "formation_energy_eV_per_atom": -0.393, "band_gap_eV": 2.12, "least_direct_gap_eV": 2.26, "magnetic_order": "none"}, "structure": {"cell": {"a": 7.654, "b": 8.471, "c": 13.35, "beta": 124.25}, "sites": [["Tl", "4e", 0.2844, 0.0996, 0.7512], ["Te", "2a", 0, 0, 0], ["I", "4e", 0.1677, 0.0101, 0.2573], ["I", "4e", 0.2258, 0.7032, 0.0406], ["I", "4e", 0.359, 0.1853, 0.0441]], "relaxed_in": "HSEsol", "starting_structure": "a measured one from the Crystallography Open Database", "before_relaxation": {"space_group": "P2_1/c", "cell": {"a": 7.765, "b": 8.174, "c": 13.756, "beta": 124.2}, "sites": [["Tl", "4e", 0.2902, 0.0815, 0.7551], ["Te", "2a", 0, 0, 0], ["I", "4e", 0.1817, 0.0024, 0.2526], ["I", "4e", 0.2366, 0.7084, 0.025], ["I", "4e", 0.3555, 0.1926, 0.0439]]}}, "measured": ["Measured at an unlisted temperature: a = 7.765 Å, b = 8.174 Å, c = 13.756 Å and β = 124.20° (Journal of Alloys and Compounds 367, 115, 2004; COD 1533514). The relaxed volume is 0.9% smaller. In the measured cell, the relaxed fractional coordinates put every atom within 0.28 Å of its measured place."], "notes_on_the_results": {"notes": ["Relaxed Tl₂TeI₆: space group P2_1/c, 18 atoms in the primitive cell, 39.74 Å³ per atom, 6.02 g/cm³", "Neighbours: Tl has 8 I at 3.44 to 3.75 Å [1 more I at 4.36 Å]. Te has 6 I (2 at 2.91 and 4 at 2.92 Å) [TeI₆ octahedron]. I1 has 1 Te at 2.91 Å and 2 Tl at 3.44 and 3.52 Å. I2 has 1 Te at 2.92 Å and 3 Tl (1 at 3.58, 1 at 3.64 and 1 at 3.75 Å). I3 has 1 Te at 2.92 Å and 3 Tl (1 at 3.51, 1 at 3.61 and 1 at 3.69 Å).", "DFT ends in this structure both from the starting structure and from a learned potential's guess. Those two relaxations were in r²SCAN, from whose result HSEsol went on.", "Formation energy: −0.393 eV per atom, from hcp Tl (space group P6_3/mmc), trigonal Te (space group P3_121) and solid I₂ (space group Cmce).", "Magnetism: no moments.", "r²SCAN had relaxed the crystal to 42.43 Å³ per atom.", "Band gap (HSEsol): 2.12 eV, indirect, from a point near k = (0, 0.25, 0.17) to the zone-boundary point k = (0.5, 0, 0). The least direct gap is 2.26 eV, at the zone-boundary point k = (0.5, 0, 0). Spin–orbit coupling, which is left out, may narrow this gap. In our tests on 202 insulators with thallium, pooled over methods from PBE and r²SCAN to hybrids and G₀W₀, it took 0.15 eV off the gap in the median, and up to 1.0. On this structure r²SCAN's gap is 1.80 eV, and its least direct gap is 1.93 eV. Here k is in the reciprocal axes of the conventional cell."]}, "run_times": {"this_calculation": ["r²SCAN single point, 3 runs (18 atoms): from 10 s (8 k-points) to 58 s (18 k-points, spin-polarised) on 4 vCPUs (AMD EPYC), summing to 2.0 min.", "r²SCAN single point (18 atoms, 60 k-points): 20 s on 16 vCPUs (Intel Xeon).", "r²SCAN relaxation, 2 runs (18 atoms): 20 s (60 k-points, 2 steps) and 24 s (12 k-points, 6 steps) on 16 vCPUs.", "r²SCAN relaxation, 2 runs (18 atoms, 8 k-points): 24 s (3 steps) and 40 s (5 steps) on 4 vCPUs (AMD EPYC).", "HSEsol relaxation (18 atoms, 8 k-points, 6 steps): 6.0 min on 32 vCPUs (AMD EPYC).", "r²SCAN single point with band energies, 3 runs (18 atoms, 18 k-points): from 12 s (bands at 17 k-points) to 27 s (bands at 58 k-points) on 16 vCPUs, summing to 62 s.", "HSEsol single point with band energies (18 atoms, 18 k-points, bands at 4 k-points): 2.6 min on 32 vCPUs (AMD EPYC).", "Together these used 5.4 vCPU-hours."]}}